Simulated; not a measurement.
{"formula": "Ba2RuN3", "space_group": "Cmce", "property": "band gap", "method": {"name": "HSE06, without phonons or spin–orbit coupling", "program": "dft", "known_error": "In our tests HSE06 left no gap in two magnets that are measured to have one of about 1 eV or more."}, "notes": ["The calculation keeps the crystal's symmetry, so it could miss a gap that needs orbitals or charges to order, or atoms to pair.", "Spin–orbit coupling, which is left out, can open a gap in a partly filled 4d or 5d shell.", "An atomic sphere holds only a third to three quarters of a 4d or 5d ion's spin."], "caution": "The crystal's structure or ground state is in some doubt; see the notes after the results.", "values": {"band_gap_eV": 0.0, "sizes_of_the_largest_moments_within_atomic_spheres_μB": {"Ru": 0.42, "N": 0.18}}, "structure": {"cell": {"a": 5.94, "b": 11.766, "c": 13.012}, "sites": [["Ba", "8f", 0, 0.0628, 0.139], ["Ba", "8f", 0, 0.1389, 0.5811], ["Ru", "8f", 0, 0.2421, 0.3359], ["N", "8e", 0.25, 0.2675, 0.25], ["N", "8f", 0, 0.0864, 0.3687], ["N", "8f", 0, 0.1609, 0.949]], "relaxed_in": "r²SCAN", "starting_structure": "a calculated one from the Materials Project"}, "ground_state": {"method": "r²SCAN", "program": "dft", "energy_above_hull_meV_per_atom": 72, "band_gap_eV": 0.0, "magnetic_order": "ferromagnetic"}, "notes_on_the_results": {"notes": ["It isn't counted as a half-metal in HSE06: the majority spin has a gap of 0.19 eV, but the Fermi level lies at or beyond its upper edge.", "The remaining notes are on the crystal's structure and ground state.", "DFT often gives a metal weak moments that the real one lacks, so this one's may not be real."]}, "run_times": {"this_property": ["HSE06 single point with band energies (24 atoms, 30 k-points, bands at 13 k-points, spin-polarised): 2.1 min on 16 vCPUs (AMD EPYC).", "HSE06 single point with band energies (24 atoms, 30 k-points, bands at 13 k-points, spin-polarised): 83 s on 32 vCPUs (AMD EPYC).", "PBEsol+U single point, 4 runs (24 atoms, 12 k-points, spin-polarised): 18 to 23 s each on 4 vCPUs (AMD EPYC), summing to 78 s.", "PBEsol+U search for the lowest filling of the orbitals (24 atoms, 12 k-points, spin-polarised, light settings): 5.9 min on 4 vCPUs (AMD EPYC).", "Together these used 1.8 vCPU-hours."]}}